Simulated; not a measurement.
{"formula": "SrY2CrN4", "space_group": "Cmcm", "property": "plasma frequency and Fermi velocity", "method": {"name": "r²SCAN", "program": "The DFT code and BoltzTraP2 26.3.1", "known_error": "In our tests on 28 metals, its plasma frequencies missed the measured ones by 13% in the median and were mostly too high, most of all in the magnets Fe and FeSn, at 1.7 and 2.6 times the measured."}, "notes": ["BoltzTraP2 interpolated the bands from 222 irreducible k-points. The sums over the Fermi surface are at 300 K, without spin–orbit coupling. The plasma frequency is Drude's, unscreened. All electrons are taken to have one mean free path λ, which isn't calculated. Correlations that make electrons heavier are left out.", "These are the figures of the magnetic order that is given, and can change much with that order.", "The remaining notes are on the crystal's structure and ground state.", "r²SCAN can give a metal moments that are too large, or that the real one lacks, and can choose the wrong order."], "caution": "Some of these results are doubtful; see the notes after them.", "structure": {"cell": {"a": 3.423, "b": 11.831, "c": 11.672}, "sites": [["Sr", "4c", 0, 0.0956, 0.25], ["Y", "8f", 0, 0.3698, 0.0407], ["Cr", "4c", 0, 0.8271, 0.25], ["N", "4a", 0, 0, 0], ["N", "4c", 0, 0.4061, 0.25], ["N", "8f", 0, 0.2592, 0.6235]], "relaxed_in": "r²SCAN", "starting_structure": "a calculated one from the Alexandria database"}, "values": {"plasma_frequency_eV": 1.17, "rms_fermi_velocity_1e5_m_per_s": 2.02, "resistivity_times_mean_free_path_1e-16_ohm_m2": 77.9, "lowest_plasma_frequency_eV": 0.38, "highest_plasma_frequency_eV": 1.45, "resistivity_times_mean_free_path_along_best_axis_1e-16_ohm_m2": 52.1, "resistivity_times_mean_free_path_along_worst_axis_1e-16_ohm_m2": 855}, "ground_state": {"method": "r²SCAN", "program": "dft", "energy_above_hull_meV_per_atom": 102, "magnetic_order": "antiferromagnetic", "kind_of_order_is_decided_in_this_method": false}, "notes_on_the_results": {"notes": ["The plasma frequency is 1.45 eV along a, 1.37 along c and 0.38 along b, with a root mean square of 1.17. On their own k-mesh, these sums have 0.19 states per eV and atom at the Fermi level.", "The resistivity times λ is 52.1 × 10⁻¹⁶ Ω m² along a, 55.1 along c and 855 along b, with a harmonic mean of 77.9.", "In this method it has few carriers, whose number rests on a slight overlap of the bands, so these figures are only rough.", "The remaining notes are on the crystal's structure and ground state.", "The magnetic order is undecided, since the lowest states are too close to rank with confidence.", "The ground state's bands, in r²SCAN, touch or overlap only slightly, and that functional can close a real gap."]}, "run_times": {"this_property": ["r²SCAN single point with band energies, 5 runs (32 atoms, 240 k-points, spin-polarised): from 92 s (bands at 40 k-points) to 3.5 min (bands at 320 k-points) on 16 vCPUs (AMD EPYC), summing to 11 min.", "BoltzTraP2, band interpolation and Boltzmann transport, 3 runs (32 atoms, 14 bands): from 3 s (222 irreducible k-points) to 4 s (91 irreducible k-points) on 4 vCPUs (AMD EPYC), summing to 11 s.", "Together these used 3.1 vCPU-hours."]}}